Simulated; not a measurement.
{"formula": "Mg30TiVO32", "space_group": "P4/mmm", "property": "refractive index and optical absorption", "method": {"name": "r²SCAN+U by independent particles, moved to HSE06's gap, without excitons, local fields, phonons or spin–orbit coupling", "program": "dft", "known_error": "We have no test on magnets, and in our tests on 54 other crystals with direct gaps over 1.2 eV, it missed the refractive index measured below the gap by 3% on average."}, "notes": ["In a magnet one shift for all transitions is crude, and those within an ion's own shell, which colour many such crystals, are missing. Its magnetic order, with its orbitals, has less symmetry than the given structure, and so adds to any difference between polarisations. Domains, or warmth, would average that part out.", "HSE06 can hold up moments and open a false gap in a compound that is really a metal, as many with one d electron or a mixed valence are.", "The onsets share the error of HSE06's gap. In our tests on seven magnetic oxides of Ti or V, HSE06's gap was 0.9 to 2.2 eV wider than the measured one.", "The remaining notes are on the crystal's structure and ground state.", "In our tests on oxides, the gap in r²SCAN with a U missed measured ones by 0.5 eV on average, and was about as often too wide as too narrow.", "r²SCAN+U can choose the wrong magnetic order, or give one to a crystal that really has none."], "caution": "Some of these results are doubtful; see the notes after them.", "structure": {"cell": {"a": 8.44, "c": 8.436}, "sites": [["Mg", "1a", 0, 0, 0], ["Mg", "1b", 0, 0, 0.5], ["Mg", "2e", 0, 0.5, 0.5], ["Mg", "2f", 0, 0.5, 0], ["Mg", "4j", 0.2493, 0.2493, 0], ["Mg", "4k", 0.2494, 0.2494, 0.5], ["Mg", "8s", 0.2498, 0, 0.2499], ["Mg", "8t", 0.2479, 0.5, 0.2506], ["Ti", "1c", 0.5, 0.5, 0], ["V", "1d", 0.5, 0.5, 0.5], ["O", "2g", 0, 0, 0.2503], ["O", "2h", 0.5, 0.5, 0.2506], ["O", "4i", 0, 0.5, 0.2508], ["O", "4l", 0.2488, 0, 0], ["O", "4m", 0.2494, 0, 0.5], ["O", "4n", 0.2417, 0.5, 0], ["O", "4o", 0.2452, 0.5, 0.5], ["O", "8r", 0.2504, 0.2504, 0.2502]], "relaxed_in": "r²SCAN+U (U = 1.4 eV on Ti and 1 eV on V)", "starting_structure": "a calculated one from the Alexandria database"}, "values": {"refractive_index_at_long_wavelengths": 1.75, "electronic_permittivity": 3.05, "refractive_index_at_589_nm": 1.77, "refractive_index_at_589_nm_by_polarisation": {"across c": 1.76, "along c": 1.78}, "birefringence_at_long_wavelengths": 0.016, "birefringence_at_589_nm": 0.023, "abbe_number": null, "onset_of_direct_absorption_at_1_per_μm_eV": 3.73, "onset_above_band_gap_eV": 1.85, "onset_of_direct_absorption_at_10_per_μm_eV": 6.49, "direct_absorption_at_589_nm_per_μm": 0, "efficiency_of_an_ideal_solar_cell_0.5_μm_thick_by_direct_absorption_percent": 0.5}, "ground_state": {"method": "r²SCAN+U", "program": "dft", "energy_above_hull_meV_per_atom": 25, "magnetic_order": "ferrimagnetic", "kind_of_order_is_decided_in_this_method": false}, "notes_on_the_results": {"notes": ["Every transition is moved up by 0.34 eV, which makes the least direct gap 1.97 eV, as in HSE06. The band gap in HSE06 is 1.89 eV, and without phonons nothing is absorbed between the two. The calculated cell is nearly 32 copies of a smaller one, whose bands it folds together, so the least direct gap here may be an indirect gap of that smaller cell.", "The transition across r²SCAN+U's least direct gap, at Γ in this cell's folded zone, is forbidden or nearly so: its Kane energy 2|p|²/m is under 0.01 eV. No transition at that point up to 3.0 eV higher has a mean Kane energy of 1 eV.", "Direct absorption that is under 1 per μm, but can still matter in a thick piece, begins at the least direct gap of 1.97 eV.", "Some polarisation reaches 1 per μm at 3.71 eV, but from 4.48 to 5.18 eV none does, and only at 5.98 eV do they all. By axis, it is first reached at 5.96 eV across c and 3.71 eV along c. In between, the strongest absorption falls back to 0.17 per μm, at 4.85 eV.", "Up to 9 eV, the mean ε₂, smoothed by 0.1 eV, has peaks of 0.26 at 3.8 eV, 0.19 at 4.3 eV and 0.17 at 5.3 eV.", "The mean index rises by 0.0160 from 656 to 486 nm, for an Abbe number of 47.9, which doesn't count, since the crystal absorbs at or near those wavelengths.", "Sunlight (AM1.5G) offers 17.3 mA/cm² above the band gap of 1.89 eV, of which a film 500 nm thick on a mirror, with no reflection at its front, absorbs 0.3 by direct transitions. With only the radiative loss of a perfect absorber with that gap, a film's efficiency would be 0.5%.", "A weaker band lies below the main absorption, and the onset at 1 per μm may be either's.", "The remaining notes are on the crystal's structure and ground state.", "The lowest calculated mixture of competing phases rests on the fitted energy of V, with which that metal's compounds are usually off by 0.1 eV for each of its atoms, and seldom by over 0.3. Alloys and other metal-rich compounds of V are left out in r²SCAN+U, and one of them might lower the mixture.", "The magnetic order is undecided, since the lowest states are too close to rank with confidence."]}, "run_times": {"this_property": ["HSE06 single point with band energies, 2 runs (64 atoms, 8 k-points, bands at 3 k-points, spin-polarised): 44 to 60 s each on 32 vCPUs (AMD EPYC).", "PBEsol+U single point, 2 runs (64 atoms, 4 k-points, spin-polarised): 18 to 19 s each on 4 vCPUs.", "PBEsol+U search for the lowest filling of the orbitals (64 atoms, 4 k-points, spin-polarised, light settings): 2.0 min on 16 vCPUs (Intel Xeon).", "r²SCAN+U single point with independent-particle optics (64 atoms, 96 k-points, 48-point k-mesh for the optics, 418 bands, k·p interpolation between the k-points, spin-polarised): 3.2 min on 16 vCPUs (AMD EPYC).", "r²SCAN+U single point with independent-particle optics (64 atoms, 96 k-points, 1 k-point for the optics, 92 empty bands, spin-polarised): 3.6 min on 16 vCPUs (Intel Xeon).", "Together these used 3.3 vCPU-hours."]}}